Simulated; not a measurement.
{"title": "A matched pair for the selective deposition of Mo: Mo(CO)₆, with Si(nBu)(OH)₃ as the inhibitor, on Mo(110) and on SiO₂", "precursor": "Mo(CO)₆ [hexacarbonylmolybdenum]", "inhibitor": "Si(nBu)(OH)₃ [butyltrihydroxysilane]", "co-reactant": "H₂ [hydrogen]", "series": ["Selective deposition: Mo(CO)₆ [hexacarbonylmolybdenum], after each inhibitor, on two surfaces. The first is bare Mo(110), and the second is amorphous SiO₂ with 4.1 OH per nm²"], "method": "Plane-wave PAW DFT, on periodic slabs. Learned potentials quenched any glass and proposed the poses and paths, and r²SCAN+rVV10 refined the lowest, so it gives the structures, bond lengths and charges. The other functionals' energies are single points on those structures, with hybrids only where the slab has a gap. A lower pose or path may exist, and only a few sorts of first reaction were searched. On a layer those were up to three sorts at what is left of the surface, and one attack on the inhibitor.", "known_errors": "Such calculations failed our test of whether they predict a measured selectivity. A kinetic rule, which we fixed beforehand, turned their energies into a call of growth on one surface, on the other, or with no selectivity. It was right for 22 of 50 published cases (44%), where always saying “no selectivity” is right for 25. Of the 25 selective cases it got 6 and had 3 backwards, and it called 9 of the other 25 selective. Where all the functionals agreed it was right for 19 of 38. On 24 further cases it got 11, as does that same guess. This tests the slabs, the energies and that rule together, and says nothing of any one energy's accuracy. The simpler comparisons of rates that are given here weren't tested themselves, and neither they nor the methods' agreement should be read as a forecast of whether or where a film grows. Each surface is one small, ideal patch, which is taken to stay as it is. A rate is that of the most reactive site that was found, however scarce, so a face with few such sites can seem as reactive as one with many. Steps, grain boundaries, dirt, later reactions, the precursor's decomposition in the gas and the growth of nuclei are left out, so a ratio of first steps' rates isn't a film's selectivity. This method's transition states missed our check against measurements: r²SCAN+rVV10 put 18 of 19, mostly of small molecules on silicon and metals, lower against the gas than experiments do, and was off by 0.38 eV on average (76% of their mean size, or 3.7 decades in a rate at 250 °C), and rev-vdW-DF2 by 0.30 eV (59%). A second check judged r²SCAN+rVV10's mean errors by pass marks that we fixed beforehand. Its measurements are mostly of small molecules, and its desorptions mostly of weakly bound ones, near 200 K. The 55 free-energy barriers to desorption from metals were 22% off, mostly too high, which passes, but is no better than guessing one value for all (rev-vdW-DF2 was 30% off, mostly too low, and misses). Without Au and Ag r²SCAN+rVV10's error is 32%, which would miss. The 31 on bare oxides and graphite were 18% off, which passes (rev-vdW-DF2 was 29% off, and misses). The 20 prefactors of desorption were 1.5 decades off, mostly too high, which only just passes, but is no better than guessing one value for all. The 16 free-energy barriers to a first reaction on metals were 26% off, mostly too low, which misses (rev-vdW-DF2 was 26% off, mostly too low, and misses). The 14 free-energy barriers to a layer's decomposition on metals were 51% off, mostly too high, which misses, and is no better than guessing one value for all (rev-vdW-DF2 was 50% off, and misses). The worst was four times too high, in a perfect layer that left its fragments no free site, and 3 more layers gave no value. The 10 chances that a precursor reacts at a collision were 4.2 decades off, too high in 8, which misses, and is no better than guessing one value for all (rev-vdW-DF2 was 4.0 decades off, too high in 8, and misses). About half of those references are our estimates from the dose that saturates a face, whereas the calculation is for its best site. The 12 chances that H₂ or CH₄ reacts at a collision with a metal were 1.6 decades off, too high in 12, which passes (rev-vdW-DF2 was 1.0 decades off, too high in 10, and passes). The 43 full layers' densities were 27% off, which misses. On metals the outcome was right for 42 of 43 molecules that react on heating, and 18 of 27 that leave whole, which misses. Another 5 of its slowest cases hadn't ended. No rate was checked for a precursor of Mo, Ru or Hf, on a native oxide, or for any precursor on a layer. The SiO₂ slab isn't in its lowest form. The values here count from the slab as it was prepared, unless they say otherwise.", "definitions": "Energies are electronic ones, in eV, with no zero-point term. A binding energy, a top and a reaction energy count from the surface and the molecule apart, and are negative where they lie lower. A reaction's top is its highest saddle, or what stands in for one, and its products may lie higher still. Its barrier is that top above the whole molecule's bound state, as it's given. No barrier was searched between that state and the gas or a path's start, so the desorption barrier is taken as the binding's size. A reaction's values are those of the site where its path was followed, and its product may lie lower at another. A table of the fastest reaction's rates takes each method's own fastest at each temperature. But on a layer each reaction's way in from the gas was followed too, and gives the top where it's the harder step. A layer's loss counts from the intact layer, with any co-reactant apart. It's that of one of the better-held molecules, so a weaker one may go sooner, and the last ones later. A method that has no value for it is given r²SCAN+rVV10's in the fates. Those and the uptakes are a freshly dosed layer's, before any co-reactant. A star marks what is bound to the surface, and ·H a molecule or ligand that has taken up a hydrogen.", "rates": {"about": "Rates are by transition-state theory, from each named method's energies on r²SCAN+rVV10's structures, with a value for each temperature. The spread is the range of the methods' logarithms. rev-vdW-DF2 and optB88-vdW are close kin, so their agreement shows little. Gases are ideal, with their translation, rigid rotation, symmetry number and spin. Calculated vibrations are r²SCAN+rVV10's harmonic ones, of the whole molecule and of the surface's light atoms that it engages. A small imaginary one counts as real, and any under 50 cm⁻¹ is raised to that. Vibrations from the clean face are r²SCAN+rVV10's harmonic ones for the same sort of state without the inhibitor, so they leave out any entropy that crowding takes. Estimated vibrations come from a rule of ours, which turns a gas's rigid motions into soft vibrations and is fitted to calculated ones, so their prefactors are only typical ones. On 919 calculated states, most of them outside that fit, it misses the free energy's thermal part by 12% on average (about 13-fold in a rate at 280 °C), and by far more with bulky ligands, so it's shifted to match a like calculated state where there is one. For a bulky precursor that is bonded or reacting on an insulator's layer, that shift instead comes from fits of ours to how tightly its structure is held, made on about 4,000 calculated states. With each face left out in turn, they miss those states' thermal part by 5% on average (about threefold in a rate at 250 °C). They're less sure in the most crowded states, and at a top that is no saddle. On a conductor's layer the same fits are used, and are less sure, since they were made on insulators. They're corrected there by half of their mean miss on the clean face, for that precursor or else for others. Every site is taken to cover 0.2 nm², to match the calculated one, to ignore its neighbours and to trap each molecule that strikes it while it's empty. Desorption follows from that by detailed balance. “At once” marks a constant over kT/h, about 10¹³ s⁻¹, where this theory fails and no spread is given. A reaction's rate is how fast an unreacted site is converted for good, if that were its only reaction. A product can fall back until its by-product leaves, or until a further step uses it up, which is assumed to take a second. Only the time that a site spends unreacted is counted, so a rate can exceed that step's. A layer's group that leaves as a molecule counts as lost only once it's in the gas. An H atom that splits off an arriving molecule on a metal is assumed not to return. The rate includes the wait for a molecule, so it can't exceed the collisions, and methods that all reach that limit may still differ on the barrier. Tunnelling, other conformers and a weakly bound molecule's free gliding are left out, so the spread isn't the whole error. These are single steps on an ideal face, and not rates of growth.", "celsius": [150, 250, 350], "pressures_Pa": {"precursor": 10, "inhibitor": 100, "co-reactant": 100}}, "surfaces": {"Mo(110)": {"is": "bare Mo(110)", "work_function_eV": {"r²SCAN+rVV10": 4.74}}, "SiO₂": {"is": "amorphous SiO₂ with 4.1 OH per nm²", "note": "This is one patch of 1.5 nm² of one glass, whose sites differ from each other and from other patches'. It has strained small rings, and hollows about 5 Å deep.", "slab's_band_edges_from_the_vacuum_eV": {"r²SCAN+rVV10": {"highest_filled": -8.15, "lowest_empty": -1.93}, "HSE06-D3(BJ)": {"highest_filled": -9.09, "lowest_empty": -1.75}}}}, "precursor_on_the_clean_surfaces": {"Mo(110)": {"cell": "1.12 nm², 64 atoms before the gas, 3×3 k-points and 540 eV", "doubts": ["Some of these results are doubtful; see the notes after them."], "whole_molecule": {"held_by": "9 bonds between its C and the face's Mo, 4 bonds between its Mo and the face's Mo and 5 bonds between its O and the face's Mo", "shortest_distances_Å": {"its C to the face's Mo": 2.02, "its Mo to the face's Mo": 2.69, "its O to the face's Mo": 2.12}, "its_most_stretched_bond": "Mo–C, by 22%", "bader_charge_of_the_bound_molecule_e": -3.18, "binding_energy_eV": {"r²SCAN+rVV10": -5.35, "rev-vdW-DF2": -4.77, "optB88-vdW": -4.51, "spread": "0.84 eV (16%)"}, "vibrations": "calculated", "desorption": {"log10_prefactor_per_second_at_250_C": 20.0, "log10_rate_constant_per_second": {"r²SCAN+rVV10": [-44.3, -32.0, -23.7], "rev-vdW-DF2": [-37.4, -26.4, -19.0], "optB88-vdW": [-34.3, -23.9, -16.9], "spread": [10.0, 8.1, 6.8]}}}, "fastest_reaction_by_r²SCAN+rVV10_at_250_C": {"equation": "Mo(CO)₆ → Mo(CO)₅* + CO*", "doubts": ["Some of these results are doubtful; see the notes after them."], "sort": "scission of its Mo–CO bond", "lengths_at_its_top_Å": {"Mo–C, parting": 2.7}, "bader_charge_of_the_gas's_atoms_at_its_end_e": -3.06, "reaction_energy_eV": {"r²SCAN+rVV10": -5.92, "rev-vdW-DF2": -5.3, "optB88-vdW": -5.03, "spread": "0.89 eV (15%)"}, "vibrations": "calculated", "log10_prefactor_per_second_at_250_C": 12.5, "notes_on_the_results": {"doubts": ["One of its bonds parts where no saddle was located, so its saddle is that of another stage.", "Its reaction energy is that of a lower form of the product, to which no way was calculated."]}}, "notes_on_the_results": {"doubts": ["The bound molecule has a bond far longer than in the gas (Mo–C, by 22%), so it's only loosely called whole."]}}, "SiO₂": {"cell": "1.45 nm², 101 atoms before the gas, 1×1 k-points and 540 eV", "whole_molecule": {"held_by": "2 hydrogen bonds between its O and the face's H", "shortest_distances_Å": {"its O to the face's H": 1.9}, "bader_charge_of_the_bound_molecule_e": 0.0, "binding_energy_eV": {"r²SCAN+rVV10": -0.76, "rev-vdW-DF2": -0.64, "optB88-vdW": -0.95, "HSE06-D3(BJ)": -0.89, "ωB97M-V": -0.78, "spread": "0.31 eV (41%)"}, "vibrations": "calculated", "desorption": {"log10_prefactor_per_second_at_250_C": 17.6, "log10_rate_constant_per_second": {"r²SCAN+rVV10": [9.9, 11.4, 12.3], "rev-vdW-DF2": [11.3, 12.5, "at once"], "optB88-vdW": [7.5, 9.5, 10.8], "HSE06-D3(BJ)": [8.3, 10.1, 11.3], "ωB97M-V": [9.6, 11.1, 12.2], "spread": [3.8, 3.0, null]}}}, "fastest_reaction_by_r²SCAN+rVV10_at_250_C": {"equation": "Mo(CO)₆ → Mo(CO)₅* + CO", "sort": "loss of its CO to the gas", "lengths_at_its_top_Å": {"Mo–C, parting": 3.02, "Mo–O, forming": 2.88}, "reaction_energy_with_the_by_product_in_the_gas_eV": {"r²SCAN+rVV10": 0.25, "rev-vdW-DF2": 0.41, "optB88-vdW": 0.06, "HSE06-D3(BJ)": 0.16, "ωB97M-V": 0.05, "spread": "0.36 eV (144%)"}, "desorption_barrier_of_the_by_product_eV": {"r²SCAN+rVV10": 0.11, "rev-vdW-DF2": 0.09, "optB88-vdW": 0.14, "HSE06-D3(BJ)": 0.12, "ωB97M-V": 0.11, "spread": "0.05 eV (45%)"}, "vibrations": "calculated", "log10_prefactor_per_second_at_250_C": 13.3}}}, "inhibitor_on_the_clean_surfaces": {"Mo(110)": {"cell": "1.12 nm², 64 atoms before the gas, 3×3 k-points and 540 eV", "whole_molecule": {"held_by": "2 bonds between its Si and the face's Mo and 4 bonds between its O and the face's Mo", "shortest_distances_Å": {"its Si to the face's Mo": 2.63, "its O to the face's Mo": 2.21}, "its_most_stretched_bond": "Si–O, by 18%", "bader_charge_of_the_bound_molecule_e": -0.87, "binding_energy_eV": {"r²SCAN+rVV10": -2.02, "rev-vdW-DF2": -1.74, "optB88-vdW": -1.74, "spread": "0.28 eV (14%)"}, "vibrations": "calculated", "desorption": {"log10_prefactor_per_second_at_250_C": 20.6, "log10_rate_constant_per_second": {"r²SCAN+rVV10": [-2.8, 1.7, 4.7], "rev-vdW-DF2": [0.4, 4.3, 6.9], "optB88-vdW": [0.4, 4.3, 6.9], "spread": [3.2, 2.6, 2.2]}}}, "fastest_reaction_by_r²SCAN+rVV10_at_250_C": {"equation": "Si(nBu)(OH)₃ → C₄H₁₁O₃Si* + H*, by O–H scission", "doubts": ["Some of these results are doubtful; see the notes after them."], "sort": "scission of its O–H bond", "lengths_at_its_top_Å": {"O–H, parting": 1.16}, "bader_charge_of_the_gas's_atoms_at_its_end_e": -1.28, "reaction_energy_eV": {"r²SCAN+rVV10": -3.56, "rev-vdW-DF2": -3.15, "optB88-vdW": -3.26, "spread": "0.41 eV (12%)"}, "vibrations": "calculated and estimated", "log10_prefactor_per_second_at_250_C": 14.1, "notes_on_the_results": {"doubts": ["Its reaction energy is that of a lower form of the product, to which no way was calculated."]}}, "other_reactions": [{"equation": "Si(nBu)(OH)₃ → Si(nBu)(OH)₂* + OH*", "doubts": ["Some of these results are doubtful; see the notes after them."], "r²SCAN+rVV10": {"reaction_energy_eV": -2.58}, "notes_on_the_results": {"doubts": ["Its reaction energy is that of a lower form of the product, to which no way was calculated."]}}]}, "SiO₂": {"cell": "1.45 nm², 101 atoms before the gas, 1×1 k-points and 540 eV", "whole_molecule": {"held_by": "2 hydrogen bonds between its O and the face's H and 1 hydrogen bond between its H and the face's O", "shortest_distances_Å": {"its O to the face's H": 1.68, "its H to the face's O": 1.81}, "bader_charge_of_the_bound_molecule_e": 0.05, "binding_energy_eV": {"r²SCAN+rVV10": -1.39, "rev-vdW-DF2": -1.3, "optB88-vdW": -1.59, "HSE06-D3(BJ)": -1.47, "ωB97M-V": -1.37, "spread": "0.29 eV (21%)"}, "vibrations": "calculated", "desorption": {"log10_prefactor_per_second_at_250_C": 20.2, "log10_rate_constant_per_second": {"r²SCAN+rVV10": [7.9, 9.8], "rev-vdW-DF2": [5.9, 8.6, 10.5], "optB88-vdW": [2.5, 5.9, 8.2], "HSE06-D3(BJ)": [3.9, 7.0, 9.1], "ωB97M-V": [5.1, 8.0, 10.0]}}}, "fastest_reaction_by_r²SCAN+rVV10_at_250_C": {"equation": "Si(nBu)(OH)₃ → C₄H₁₁O₃Si* + H*, by O–H scission, opening one of the face's Si–O bonds", "doubts": ["Some of these results are doubtful; see the notes after them."], "sort": "scission of its O–H bond", "lengths_at_its_top_Å": {"O–H, parting": 1.17, "O–Si, parting": 1.9, "H–O, forming": 1.25, "O–Si, forming": 1.75}, "bader_charge_of_the_gas's_atoms_at_its_end_e": -0.15, "reaction_energy_eV": {"r²SCAN+rVV10": -1.78, "rev-vdW-DF2": -1.49, "optB88-vdW": -1.77, "HSE06-D3(BJ)": -1.81, "ωB97M-V": -1.77, "spread": "0.32 eV (18%)"}, "vibrations": "calculated", "log10_prefactor_per_second_at_250_C": 13.4, "notes_on_the_results": {"doubts": ["By r²SCAN+rVV10 at 250 °C its product mostly falls back, so its rate rests on the assumed further step, and would be higher if that is quicker.", "Its reaction energy is that of a lower form of the product, to which no way was calculated."]}}, "other_reactions": [{"equation": "O–H* + Si(nBu)(OH)₃ → O–Si(nBu)(OH)₂* + H₂O", "r²SCAN+rVV10": {"reaction_energy_with_the_by_product_in_the_gas_eV": -0.87, "the_same_with_the_product_settled_to_a_lower_form_which_the_rates_do_not_use_eV": -1.05}}, {"equation": "OH* + Si(nBu)(OH)₃ → C₄H₁₁O₃Si* + H₂O", "r²SCAN+rVV10": {"reaction_energy_with_the_by_product_in_the_gas_eV": -0.67}}]}}, "inhibitor_layers": {"SiO₂": {"form": "a layer of SiC₄H₁₁O₂ from Si(nBu)(OH)₃, held by Si–O bonds, in place of some of the face's H (Si(nBu)(OH)₃ + H* → SiC₄H₁₁O₂* + H₂O)", "molecules_in_the_cell": 4, "molecules_per_nm2": 2.8, "height_Å": 4.8, "bonds_to_the_face": {"Si–O": {"for_each_molecule": 1.0, "mean_Å": 1.65}}, "hydrogen_bonds": {"its O–H to the face's O": {"for_each_molecule": 0.5, "mean_Å": 2.04}}, "share_of_the_face_hidden_from_above": 0.89, "widest_opening_from_above_Å": 2.5, "widest_opening_with_one_missing_Å": 3.5, "face's_protons_left_in_the_cell": {"O–H": 2}, "energy_of_adding_the_first_eV": {"r²SCAN+rVV10": -1.05, "rev-vdW-DF2": -0.99, "optB88-vdW": -1.16, "HSE06-D3(BJ)": -1.14, "ωB97M-V": -1.03, "spread": "0.17 eV (16%)"}, "loss_by_heat": {"equation": "C₄H₁₁O₃Si* + H* → Si(nBu)(OH)₃", "doubts": ["Some of these results are doubtful; see the notes after them."], "note": "In r²SCAN+rVV10 its top is crossed far faster than this, and the rate is set by the escape of what leaves.", "reaction_energy_with_the_by_product_adsorbed_eV": {"r²SCAN+rVV10": 1.65, "rev-vdW-DF2": 1.41, "optB88-vdW": 1.43, "HSE06-D3(BJ)": 1.68, "ωB97M-V": 1.61, "spread": "0.27 eV (16%)"}, "reaction_energy_with_the_by_product_in_the_gas_eV": {"r²SCAN+rVV10": 3.05, "rev-vdW-DF2": 2.75, "optB88-vdW": 3.1, "HSE06-D3(BJ)": 3.12, "ωB97M-V": 3.02, "spread": "0.37 eV (12%)"}, "vibrations": "calculated", "notes_on_the_results": {"doubts": ["A stretch of its way has no located saddle, and a higher one may lie there.", "One of its bonds parts where no saddle was located, so its saddle is that of another stage."]}}, "loss_by_H₂": {"equation": "C₄H₁₁O₂Si* + H₂ → C₄H₁₂O₂Si + H*", "reaction_energy_with_the_by_product_in_the_gas_eV": {"r²SCAN+rVV10": 2.25, "rev-vdW-DF2": 2.11, "optB88-vdW": 2.45, "HSE06-D3(BJ)": 2.19, "ωB97M-V": 2.26, "spread": "0.34 eV (15%)"}, "vibrations": "calculated"}}}, "precursor_on_a_full_layer": {"Mo(110)": {"cell": "1.54 nm², with 240 atoms in the slab and its layer, 2×2 k-points and a cutoff of 540 eV", "whole_molecule": {"held_by": "no bond or hydrogen bond, going by distances", "shortest_distances_Å": {"its O to an inhibitor's H": 2.47}, "height_of_its_Mo_above_the_undisturbed_layer's_highest_heavy_atom_Å": 2.9, "bader_charge_of_the_bound_molecule_e": -0.06, "binding_energy_eV": {"r²SCAN+rVV10": -0.39, "rev-vdW-DF2": -0.33, "optB88-vdW": -0.54, "spread": "0.21 eV (54%)"}, "vibrations": "estimated", "desorption": {"log10_rate_constant_per_second": {"r²SCAN+rVV10": ["at once", "at once", "at once"], "rev-vdW-DF2": ["at once", "at once", "at once"], "optB88-vdW": [11.3, 12.3, 13.0]}}}, "notes_on_the_results": {"doubts": ["The search met a form of the layer that lies 0.82 eV below the one that it was given, and its energies count from that."]}}, "SiO₂": {"cell": "1.45 nm², with 169 atoms in the slab and its layer, 1×1 k-points and a cutoff of 540 eV", "whole_molecule": {"held_by": "no bond or hydrogen bond, going by distances", "shortest_distances_Å": {"its O to an inhibitor's H": 2.55}, "height_of_its_Mo_above_the_undisturbed_layer's_highest_heavy_atom_Å": 0.1, "bader_charge_of_the_bound_molecule_e": -0.03, "binding_energy_eV": {"r²SCAN+rVV10": -0.67, "rev-vdW-DF2": -0.58, "optB88-vdW": -0.91, "HSE06-D3(BJ)": -0.71, "ωB97M-V": -0.72, "spread": "0.33 eV (49%)"}, "vibrations": "estimated", "desorption": {"log10_prefactor_per_second_at_250_C": 16.4, "log10_rate_constant_per_second": {"r²SCAN+rVV10": [9.8, 11.1, 11.9], "rev-vdW-DF2": [10.8, 11.9, 12.6], "optB88-vdW": [6.8, 8.7, 9.9], "HSE06-D3(BJ)": [9.2, 10.6, 11.5], "ωB97M-V": [9.1, 10.5, 11.5], "spread": [4.0, 3.2, 2.7]}}}}}, "precursor_on_a_layer_with_one_molecule_missing": {"Mo(110)": {"cell": "1.54 nm², with 221 atoms in the slab and its layer, 2×2 k-points and a cutoff of 540 eV", "whole_molecule": {"held_by": "no bond or hydrogen bond, going by distances", "shortest_distances_Å": {"its O to an inhibitor's H": 2.51}, "bader_charge_of_the_bound_molecule_e": -0.06, "binding_energy_eV": {"r²SCAN+rVV10": -0.57, "rev-vdW-DF2": -0.46, "optB88-vdW": -0.74, "spread": "0.28 eV (49%)"}, "vibrations": "estimated", "desorption": {"log10_prefactor_per_second_at_250_C": 16.4, "log10_rate_constant_per_second": {"r²SCAN+rVV10": [11.0, 12.0, 12.7], "rev-vdW-DF2": [12.3, "at once", "at once"], "optB88-vdW": [8.9, 10.4, 11.3], "spread": [3.4, null, null]}}}, "notes_on_the_results": {"doubts": ["The search met a form of the layer that lies 1.27 eV below the one that it was given, and its energies count from that.", "The search took the layer to a still lower form. Relaxed alone in r²SCAN+rVV10, it lies 0.06 eV lower for the bound precursor, and that energy counts from it. No barrier to the layer's change was calculated."]}}, "SiO₂": {"cell": "1.45 nm², with 152 atoms in the slab and its layer, 1×1 k-points and a cutoff of 540 eV", "whole_molecule": {"held_by": "hydrogen bonding of its O to an inhibitor's H", "shortest_distances_Å": {"its O to an inhibitor's H": 2.1}, "height_of_its_Mo_above_the_undisturbed_layer's_highest_heavy_atom_Å": -1.0, "bader_charge_of_the_bound_molecule_e": -0.02, "binding_energy_eV": {"r²SCAN+rVV10": -0.79, "rev-vdW-DF2": -0.66, "optB88-vdW": -1.04, "HSE06-D3(BJ)": -0.84, "ωB97M-V": -0.87, "spread": "0.38 eV (48%)"}, "vibrations": "estimated", "desorption": {"log10_prefactor_per_second_at_250_C": 16.4, "log10_rate_constant_per_second": {"r²SCAN+rVV10": [8.3, 9.9, 10.9], "rev-vdW-DF2": [9.9, 11.2, 12.0], "optB88-vdW": [5.3, 7.4, 8.9], "HSE06-D3(BJ)": [7.7, 9.4, 10.5], "ωB97M-V": [7.4, 9.2, 10.3], "spread": [4.6, 3.8, 3.1]}}}, "fastest_reaction_by_r²SCAN+rVV10_at_250_C": {"equation": "[C₄H₁₁O₂Si]* + Mo(CO)₆ → [C₄H₁₁O₂Si]Mo(CO)₅* + CO, where the inhibitor's group is in square brackets", "doubts": ["Its by-product was started where a simple model of dispersion holds it well, so it may bind more strongly elsewhere on the surface."], "sort": "an attack at a lone pair of the inhibitor's O", "lengths_at_its_top_Å": {"Mo–C, parting": 2.83, "Mo–O, forming": 2.83}, "reaction_energy_with_the_by_product_in_the_gas_eV": {"r²SCAN+rVV10": 0.17, "rev-vdW-DF2": 0.3, "optB88-vdW": -0.01, "HSE06-D3(BJ)": 0.14, "ωB97M-V": 0.02, "spread": "0.31 eV (182%)"}, "desorption_barrier_of_the_by_product_eV": {"r²SCAN+rVV10": 0.17, "rev-vdW-DF2": 0.13, "optB88-vdW": 0.22, "HSE06-D3(BJ)": 0.15, "ωB97M-V": 0.17, "spread": "0.09 eV (53%)"}, "vibrations": "calculated and estimated", "log10_prefactor_per_second_at_250_C": 12.6}, "other_reactions": [{"equation": "Mo(CO)₆ → Mo(CO)₅* + CO", "doubts": ["Some of these results are doubtful; see the notes after them."], "r²SCAN+rVV10": {"reaction_energy_with_the_by_product_in_the_gas_eV": 0.5}, "notes_on_the_results": {"doubts": ["Its saddle wasn't followed down to the reactants and the products."]}}]}}, "comparison": {"about": "These are calculated steps on ideal slabs, and no forecast of whether or where a film grows, even where the methods agree. A rule that we built on such steps called 22 of 50 published cases of selective deposition rightly (44%), where always saying “no selectivity” gets 25. What follows comes from the same states as the rates above. The precursor's uptake is how often an empty site gains it for at least a second. Where the bound molecule stays that long, every collision is assumed to count, less any that a calculated saddle before that state turns back. Otherwise it's the collisions times the chance of its likeliest reaction that leaves its central atom there. It has a range where a product can fall back or carry that atom off, or where the whole molecule, if it ignored its neighbours, would fill most sites but leaves within a second, as the further step that uses that state up takes a second or no time. Where r²SCAN+rVV10 has a by-product leave within that second, its calculated exit is the further step, and gives no range. By our own criterion the inhibitor stays where a lone molecule takes the layer's form within 100 s at 100 Pa, and then can't return to the gas within a second. A form that loses an H to a metal, or an acidic one to a bare metallic nitride's N or a metal's adsorbed O (whose hop to the metal is assumed), stays instead unless it's over 0.2 eV uphill in free energy, with that H adsorbed or gone as H₂ at 0.1 Pa, and always where we lack the H's energy. The layer is then taken to be complete, unless heat removes one of its molecules, or takes one over the top of a scission on a metal (other than a β hydrogen's), within a second, which may only thin it, and the precursor then has no rate. Nor has it where a form that wouldn't last crosses such a top, or loses one of two fragments other than H, sooner than it returns to the gas. Otherwise, where no form stays the surface is taken to be clean, though a few molecules may still break there, and where only another form does, whose layer wasn't calculated, the precursor has no rate. A layer is full by our own cut-off on what a further molecule gains, and a missing molecule's site is as it was before the inhibitor came. Further bonds, cross-links and reactions of a molecule's leftover ligands are left out, and only a few sorts of loss were searched. A form that has given off a by-product is assumed not to return, though on a hydroxylated oxide it might, by taking a neighbouring OH's proton.", "the_inhibitor's_fate": {"Mo(110)": {"r²SCAN+rVV10": ["stays", "stays", "stays"], "rev-vdW-DF2": ["stays", "stays", "stays"], "optB88-vdW": ["stays", "stays", "stays"]}, "SiO₂": {"r²SCAN+rVV10": ["stays", "stays", "stays"], "rev-vdW-DF2": ["stays in another form", "reacts too slowly to stay", "reacts too slowly to stay"], "optB88-vdW": ["stays in another form", "stays", "stays"], "HSE06-D3(BJ)": ["stays in another form", "stays", "stays"], "ωB97M-V": ["stays in another form", "reacts too slowly to stay", "reacts too slowly to stay"]}}, "log10_of_the_precursor's_uptake_on_Mo(110)_over_that_on_SiO₂": {"without the inhibitor": {"r²SCAN+rVV10": [9.9, 8.8, 8.1], "rev-vdW-DF2": [11.6, 10.3, 9.3], "optB88-vdW": [7.1, 6.6, 6.2], "spread": [3.7, 3.1]}}, "at_250_C": {"the inhibitor": "By r²SCAN+rVV10, on Mo(110) the inhibitor stays, and on SiO₂ it stays. On Mo(110) each of its molecules keeps a reactive group on its Si, whose further reactions are left out. On SiO₂ one more molecule would still lower the free energy, by about 0.3 eV, so a real layer may be denser, and may block better. On SiO₂ each of its molecules keeps a reactive group on its Si, whose further reactions are left out. By rev-vdW-DF2 and ωB97M-V, on SiO₂ it reacts too slowly to stay. The film's own surface is like Mo(110), so in this model further doses of the inhibitor would fare on the film as they do there.", "without the inhibitor": "By r²SCAN+rVV10, on Mo(110) the precursor binds by 5.4 eV and stays, and is assumed to be taken up at every collision, which is an upper limit, as any barrier on its way in is left out. On Mo(110) its bound state already has a bond far longer than in the gas, and so is partly reacted. On SiO₂ the precursor is taken up by reacting (Mo(CO)₆ → Mo(CO)₅* + CO), at about 10^-5 s⁻¹. Its calculated uptake is at least tenfold faster on Mo(110) by all 3 methods."}}, "run_times": {"about": "Measured hours of all the calculations that this pair draws on, most of which other records share. A card is a GPU.", "programs": ["dft", "dft", "PET-MAD-S 1.6.0", "dft-python", "simple-dftd3 1.7"], "r²SCAN+rVV10": {"core_hours": 3094.68}, "rev-vdW-DF2": {"core_hours": 309.26}, "optB88-vdW": {"core_hours": 256.66}, "HSE06-D3(BJ)": {"core_hours": 69.43, "card_hours": 0.03}, "ωB97M-V": {"core_hours": 353.1, "card_hours": 0.07}, "searches, and other runs": {"core_hours": 1283.89, "card_hours": 0.29}}}